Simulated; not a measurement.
{"formula": "SrPdCuGa2", "space_group": "I-4m2", "property": "orbital make-up of the electronic states", "method": {"name": "r²SCAN, with Löwdin's projections of the states", "program": "our DFT code", "known_error": "In our tests on 61 crystals, our DFT code and VASP agreed within 0.05 eV on a centre and 1 point on a share nine times in ten, but another choice of orbitals often changes a share by 10 to 60% of itself, and typically moves a centre by 0.1 eV, or by 0.3 for an early metal's d and 0.7 for a metal's p."}, "notes": ["Our DFT code projects the states on free atoms' orbitals, made orthogonal by Löwdin's method, and our own script averages over energy, so counts and shares are approximate.", "A shell's centre is the mean energy of the middle 80% of its filled states, over all its element's atoms, and its marks are the means around their 10% and 90% points. Its count includes its share of the bonds, so a formally empty shell has one too.", "Energies are from the Fermi level, and states are counted down to −12 eV, or −17 for Ga 4s and Ga 4p. A shell may have gaps between its marks, so its centre is a mean and needn't be a level. Weight in a distant band can pull a mark far out, and the centre too.", "Densities of states are of both spins, and are converged to about 5%, except beside narrow peaks and in dips. Those at the Fermi level are averaged over about 0.1 eV, so beside a steep edge they take in its tail.", "The rest of the states lies in shells that aren't named, such as most elements' outer s, or in no orbital, as between the atoms. Most metals' empty p shells aren't projected on, so their neighbours' counts and shares take in part of that weight.", "The empty d shell of Sr is projected on for the shares, and not for the counts.", "The d shell of Sr is wide enough to take in part of the neighbours' states, so its weight at the Fermi level can be too high."], "values": {"filled_shells": {"Pd 4d": {"electrons_per_atom": 9.4, "centre_eV": -3.35, "lower_mark_eV": -4.6, "upper_mark_eV": -2.0}, "Cu 3d": {"electrons_per_atom": 9.7, "centre_eV": -3.1, "lower_mark_eV": -3.8, "upper_mark_eV": -2.5}, "Ga 4s": {"electrons_per_atom": 1.4, "centre_eV": -6.42, "lower_mark_eV": -8.2, "upper_mark_eV": -1.5}, "Ga 4p": {"electrons_per_atom": 2.5, "centre_eV": -2.5, "lower_mark_eV": -5.6, "upper_mark_eV": -0.4}}, "states_at_the_fermi_level_per_eV_per_atom": 0.39, "mean_states_per_eV_per_atom_in_ranges_from_the_fermi_level": {"−1.5 to 0 eV": 0.45, "−0.3 to 0 eV": 0.45, "0 to 0.3 eV": 0.42, "0 to 1.5 eV": 0.41}, "shares_at_the_fermi_level_percent": {"Ga 4p": 50, "Sr 4d": 18, "Pd 4d": 11, "Ga 4s": 6, "Cu 3d": 6, "the rest": 9}, "states_at_the_fermi_level_per_eV_per_atom_of_its_element": {"Sr 4d": 0.35, "Pd 4d": 0.22, "Cu 3d": 0.11, "Ga 4s": 0.063, "Ga 4p": 0.49}}, "structure": {"cell": {"a": 4.45, "c": 9.943}, "sites": [["Sr", "2a", 0, 0, 0], ["Pd", "2c", 0, 0.5, 0.25], ["Cu", "2d", 0, 0.5, 0.75], ["Ga", "4e", 0, 0, 0.364]], "relaxed_in": "r²SCAN", "starting_structure": "a calculated one from the Alexandria database"}, "ground_state": {"method": "r²SCAN", "program": "our DFT code", "energy_above_hull_meV_per_atom": 46, "magnetic_order": "none"}, "notes_on_the_results": {"notes": ["Within 1.5 eV of the Fermi level the density of states, per eV and atom and averaged over about 0.1 eV, is highest (0.61) at −0.85 eV. Within 1.5 eV of the Fermi level it is lowest (0.21) at −1.45 eV."]}, "run_times": {"this_property": ["Our DFT code, r²SCAN single point with density of states, 2 runs (5 atoms, 9×9×9 k-mesh, 16×16×16 k-mesh for the density of states): 57 to 97 s each on 4 vCPUs.", "Of these, the runs added for the analysis of the shells (methods run: r²SCAN) used 6.5 vCPU-minutes.", "Of these, the runs added for the analysis of the Fermi level (methods run: r²SCAN) used 3.8 vCPU-minutes.", "A calculation may also rest on runs that weren't added for it."]}}